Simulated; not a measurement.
{"formula": "Na3MoO3N", "space_group": "Pmn2_1", "property": "orbital make-up of the electronic states", "method": {"name": "r²SCAN, with Löwdin's projections of the states", "program": "our DFT code", "known_error": "In our tests on 61 crystals, our DFT code and VASP agreed within 0.05 eV on a centre and 1 point on a share nine times in ten, but another choice of orbitals often changes a share by 10 to 60% of itself, and typically moves a centre by 0.1 eV, or by 0.3 for an early metal's d and 0.7 for a metal's p."}, "notes": ["Our DFT code projects the states on free atoms' orbitals, made orthogonal by Löwdin's method, and our own script averages over energy, so counts and shares are approximate.", "A shell's centre is the mean energy of the middle 80% of its filled states, over all its element's atoms, and its marks are the means around their 10% and 90% points. Its count includes its share of the bonds, so a formally empty shell has one too.", "What a shell has below the lowest energy that is counted, as in the 2s bands of N, O and F, is left out, so its count can be short.", "Energies are from the valence-band top, and states are counted down to −12 eV. A shell may have gaps between its marks, so its centre is a mean and needn't be a level. Weight in a distant band can pull a mark far out, and the centre too.", "The shares of the highest filled and the lowest empty state are means over any states that are degenerate with them. Those within 0.3 eV can differ, since a flatter band nearby can outweigh that state.", "The rest of the states lies in shells that aren't named, such as most elements' outer s, or in no orbital, as between the atoms. At the lowest empty state it is so large that the named shells are a poor description. Most metals' empty p shells aren't projected on, so their neighbours' counts and shares take in part of that weight.", "The remaining notes are on the crystal's structure and ground state.", "In a wide-gap oxide of Ti, V, Nb, Ta, Mo or W, the gap in r²SCAN is typically 0 to 15% below the measured edge of absorption, by our tests."], "values": {"filled_shells": {"Mo 4d": {"electrons_per_atom": 3.9, "centre_eV": -3.43, "lower_mark_eV": -6.1, "upper_mark_eV": -1.9}, "O 2p": {"electrons_per_atom": 5.0, "centre_eV": -2.17, "lower_mark_eV": -3.7, "upper_mark_eV": -0.5}, "N 2p": {"electrons_per_atom": 4.1, "centre_eV": -0.73, "lower_mark_eV": -3.2, "upper_mark_eV": -0.1}}, "shares_within_0.3_eV_of_the_valence_band_top_percent": {"N 2p": 53, "O 2p": 39, "Mo 4d": 5, "the rest": 3}, "shares_within_0.3_eV_of_the_conduction_band_bottom_percent": {"Mo 4d": 48, "O 2p": 20, "N 2p": 9, "the rest": 23}, "shares_of_the_highest_filled_state_percent": {"N 2p": 55, "O 2p": 38, "Mo 4d": 5, "the rest": 2}, "shares_of_the_lowest_empty_state_percent": {"N 2p": 2, "Mo 4d": 1, "O 2p": 1, "the rest": 95}}, "structure": {"cell": {"a": 7.281, "b": 6.204, "c": 5.554}, "sites": [["Na", "2a", 0, 0.1697, 0], ["Na", "4b", 0.2433, 0.329, 0.4977], ["Mo", "2a", 0, 0.8282, 0.4869], ["O", "2a", 0, 0.1101, 0.585], ["O", "4b", 0.208, 0.6875, 0.5868], ["N", "2a", 0, 0.8251, 0.1758]], "relaxed_in": "r²SCAN", "starting_structure": "a measured one from the Crystallography Open Database"}, "ground_state": {"method": "r²SCAN", "program": "our DFT code", "energy_above_hull_meV_per_atom": 0, "magnetic_order": "none"}, "run_times": {"this_property": ["Our DFT code, r²SCAN single point with density of states (16 atoms, 80 k-points, 720-point k-mesh for the density of states): 31 s on 16 vCPUs (AMD EPYC)."]}}